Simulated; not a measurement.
{"formula": "HfTi5In6", "space_group": "Immm", "property": "electric field gradients and quadrupole couplings", "method": {"name": "r²SCAN", "program": "dft", "known_error": "In our tests on 74 crystals, none a known magnet or with a U, 83 quadrupole couplings lay typically 10% from the measured ones, but small ones can be far off, and in four salts with nearly degenerate d orbitals Fe's Mössbauer splittings were mostly 1.6 to 3 times too large."}, "notes": ["The gradients are for atoms at rest. Vzz is the tensor's principal value of largest size. A coupling is the size of eQVzz/h, for the isotope's tabulated quadrupole moment Q (Stone, IAEA, INDC(NDS)-0833, 2021). A site's number counts its element's sites in the structure's order.", "Spin–orbit coupling is left out, which can move the gradients at and beside Hf and In. In our tests it moved some heavy elements' by next to nothing, and Bi's in Bi₂Se₃ by over half.", "The remaining notes are on the crystal's structure and ground state.", "r²SCAN can give a metal moments that are too large, or that the real one lacks, and can choose the wrong order."], "caution": "Some of these results are doubtful; see the notes after them.", "structure": {"cell": {"a": 4.227, "b": 8.746, "c": 12.747}, "sites": [["Hf", "2a", 0, 0, 0], ["Ti", "2d", 0.5, 0, 0.5], ["Ti", "4i", 0, 0, 0.3326], ["Ti", "4j", 0.5, 0, 0.1692], ["In", "4h", 0, 0.2467, 0.5], ["In", "8l", 0, 0.2516, 0.1678]], "relaxed_in": "r²SCAN", "starting_structure": "a calculated one from the Alexandria database"}, "values": {"sites": {"Hf": {"Vzz_1e21_V_per_m2": 10.2, "asymmetry": 0.33, "isotope": "177Hf", "quadrupole_coupling_size_MHz": 828, "highest_NQR_line_MHz": 175}, "Ti1": {"Vzz_1e21_V_per_m2": -2.81, "asymmetry": 0.46, "isotope": "49Ti", "quadrupole_coupling_size_MHz": 16.8, "highest_NQR_line_MHz": 3.51}, "Ti2": {"Vzz_1e21_V_per_m2": -2.49, "asymmetry": 0.31, "isotope": "49Ti", "quadrupole_coupling_size_MHz": 14.9, "highest_NQR_line_MHz": 3.15}, "Ti3": {"Vzz_1e21_V_per_m2": 2.19, "asymmetry": 0.71, "isotope": "49Ti", "quadrupole_coupling_size_MHz": 13.1, "highest_NQR_line_MHz": 2.66}, "In1": {"Vzz_1e21_V_per_m2": -13.4, "asymmetry": 0.24, "Vzz_axis": "along b", "isotope": "115In", "quadrupole_coupling_size_MHz": 249, "highest_NQR_line_MHz": 41.4}, "In2": {"Vzz_1e21_V_per_m2": -13.6, "asymmetry": 0.13, "Vzz_axis": "at 87° to its shortest bond (to In)", "isotope": "115In", "quadrupole_coupling_size_MHz": 255, "highest_NQR_line_MHz": 42.4}}}, "ground_state": {"method": "r²SCAN", "program": "dft", "energy_above_hull_meV_per_atom": 1, "magnetic_order": "antiferromagnetic"}, "notes_on_the_results": {"notes": ["By Löwdin's projections, In1's p orbital along the axis of Vzz holds 1.02 electrons, and the two across it 0.74 each on average; In2's p orbital along the axis of Vzz holds 1.03 electrons, and the two across it 0.75 each on average. These counts move charge from anions to cations, so they compare only between sites with like neighbours, and to about 0.03 electron. In our tests such counts followed large changes of a gradient, but not always those of about 10%.", "At Hf, Ti1, Ti2 and Ti3, a coarser mesh of k-points may change the gradient by up to a quarter, or by 0.04 × 10²¹ V/m² where it is small.", "The gradients are those of the magnetic state, whose order, uneven filling of the orbitals or slight distortion can give a site a gradient or an asymmetry that the structure's symmetry forbids. Where it makes a site's atoms differ, the largest is given. Vzz runs from −13.6 to −13.2 at In2. An NQR line leaves out the hyperfine field of that order, which would split it.", "The remaining notes are on the crystal's structure and ground state.", "In its magnetic order, a distortion strains the crystal by up to 0.6% and shifts atoms by up to 0.01 Å, which is averaged out in the structure that is given."]}, "run_times": {"this_property": ["r²SCAN single point with electric field gradients, 2 runs (24 atoms, spin-polarised): 5.0 min (210 k-points) and 67 min (448 k-points) on 16 vCPUs (AMD EPYC).", "r²SCAN single point (24 atoms, 192 k-points, spin-polarised): 5.7 min on 16 vCPUs (AMD EPYC).", "Together these used 21 vCPU-hours."]}}